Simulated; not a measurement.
{"material": "LaGaO₃/KSbO₃ on KSbO₃(001)", "family": "junctions of perovskite oxides", "design": {"substrate": "KSbO3", "face": "001", "first": "LaGaO3", "second": "KSbO3"}, "method": "PAW at 520 eV. Each layer is relaxed in r²SCAN as a strained bulk crystal. Its band edges are those of a dielectric-dependent hybrid, which is PBE0 with its share of exact exchange set once to the inverse of the layer's electronic permittivity in r²SCAN. r²SCAN adds the shifts from a finer k-mesh and from spin–orbit coupling. The potentials at the atoms of an r²SCAN superlattice line up the two layers, whose middles are held while the interfaces relax, and the barriers are the mean of its two interfaces'.", "check_against_measurements": {"summary": "The barrier for holes was compared with five measured junctions (Schafranek et al., 2011; Treske et al., 2015; Baniecki et al., 2017; Kim et al., 2019; Hoffmann et al., 2026), which are too few for a verdict. Two of the five are photoemission values that their authors think 0.3 and 0.4 eV too small, and two more junctions were left out since laboratories disagree. Its mean error was 0.58 eV in a value, more than the measured values' mean size of 0.34 eV, and 0.43 eV in a change between two junctions, which beats predicting no change (0.73 eV) only through one of the five. Two barriers calculated as 1.1 eV were measured as 0.16 and 0.30 eV, and one calculated as −0.54 eV as 0.15 eV. HSE06, which hadn't been chosen beforehand, did better on the same five, with 0.37 eV in a value and 0.16 eV in a change. The barrier for electrons did worse than predicting no change, with a mean error of 1.2 eV on six junctions, whose values were derived from valence offsets and gaps, or from tunnelling fits that their authors call underestimates (Kim et al., 2017 and 2019; Cho et al., 2021). Alloys and the gaps are unchecked.", "properties": {"barrier for holes": {"bar": "missed, with too few cases, an error in a change of 0.43 eV, against a bar of 0.35 and 0.73 for predicting no change, and an error in a value of 0.58 eV, against a bar of 0.17", "least_change_taken_as_resolved": "0.75 eV"}}, "failed": {"barrier for electrons": "an error in a change of 0.83 eV, against a bar of 0.13 and 0.27 for predicting no change"}}, "no_result": "A layer has next to no gap in r²SCAN, so it has no permittivity to set the hybrid by.", "run_times": ["r²SCAN relaxation of a strained layer in the DFT code, 4 runs (20 atoms): 31 to 230 s each on 16 vCPUs (AMD EPYC, Intel Xeon).", "r²SCAN bands and permittivity of a strained layer in the DFT code (20 atoms): 70 s on 16 vCPUs (AMD EPYC).", "r²SCAN bands and permittivity of a strained layer in the DFT code, with no result: 6 s on 16 vCPUs (AMD EPYC).", "r²SCAN relaxation of the superlattice (120 atoms): 257 s on 16 vCPUs (Intel Xeon)."]}